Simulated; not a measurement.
{"formula": "RbTcCl6", "space_group": "R-3m", "property": "magnetic ground state among collinear orders", "method": {"name": "r²SCAN+rVV10", "program": "dft", "known_error": "On oxides and halides that come out as metals without a U in our tests, it told rightly whether a magnet has a net moment or is an antiferromagnet in 25 of 44, and gave moments to 32 of 38 that have no magnetic order. Its competing phases and elements may have used any of our builds. Put on one zero, their energies agreed within 0.13 meV per atom in nine of ten, but about one magnetic run in fifty ended in another state."}, "notes": ["The moments are spins alone, and a site's is that within a sphere whose radius is about 0.4 of its atom's shortest bond. That holds only a third to three quarters of a 4d or 5d ion's spin.", "The polarisation is averaged over about 0.1 eV.", "Without a U, r²SCAN+rVV10 can turn an insulating oxide or halide with moments into a metal.", "r²SCAN+rVV10 can give a metal moments that are too large, or that the real one lacks, and can choose the wrong order."], "caution": "Some of these results are doubtful; see the notes after them.", "values": {"magnetic_order": "ferromagnetic", "kind_of_order_is_decided_in_this_method": true, "net_moment_μB_per_formula_unit": 2.0, "magnetisation_T": 0.11, "site_moments_μB": {"Tc": 1.5}, "spin_polarisation_at_fermi_level_percent": 100, "whole_band_gap_of_the_insulating_spin_eV": 1.33, "list_of_orders": [{"order": "parallel spins", "energy_meV_per_magnetic_atom": 0}, {"order": "spins opposed in 1/6 of the Tc–Tc pairs at 6.04 Å", "energy_meV_per_magnetic_atom": 13.7}, {"order": "spins opposed in 1/3 of the Tc–Tc pairs at 6.04 Å", "energy_meV_per_magnetic_atom": 34}, {"order": "spins opposed in 2/3 of the Tc–Tc pairs at 6.04 Å", "energy_meV_per_magnetic_atom": 69}, {"order": "spins opposed in all of the Tc–Tc pairs at 6.04 Å", "energy_meV_per_magnetic_atom": 106}]}, "structure": {"cell": {"a": 9.231, "c": 8.499}, "sites": [["Rb", "3a", 0, 0, 0], ["Tc", "3b", 0, 0, 0.5], ["Cl", "18h", 0.1181, 0.8819, 0.658]], "relaxed_in": "r²SCAN+rVV10", "starting_structure": "a calculated one from the Alexandria database"}, "ground_state": {"method": "r²SCAN+rVV10", "program": "dft", "energy_above_hull_meV_per_atom": 53}, "notes_on_the_results": {"notes": ["By their coarse meshes of k-points, the list's energies can be several meV off.", "This is the lowest state found from eight collinear starts. The list's distances and energies, per Tc, are from rougher runs with fewer k-points, on the structure relaxed from parallel spins. With the two compared states relaxed and with the full k-points, the best other state of short period (spins opposed in 1/3 of the pairs at 6.04 Å) lies 27 meV per Tc higher. An order that turns over less often, as with two layers up and two down, or unevenly, as with one spin in four, lies closer to parallel spins, at +13.7 meV per Tc with the full k-points, but isn't counted as the best other state. The list leaves out the state without moments, which lies at +739.", "The Tc ions lie on a symmetry axis and, by a rough count from the net moment, may have their d level partly filled. Uniform strains that split it led to no clearly lower state, but no run started from a Jahn–Teller distortion that alternates from ion to ion. So r²SCAN+rVV10 could have missed a gap that needs such a distortion, or an order of the orbitals or charges.", "It is a half-metal, with its gap in the minority spin."]}}